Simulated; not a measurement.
{"material": "amorphous Si₅₂B₃₄Mg₁₄ oxide", "nominal_atomic_percent": {"B": 12.64, "Mg": 5.2, "O": 62.83, "Si": 19.33}, "how_its_cells_were_made": "The learned potential PET-MAD-S 1.6 cooled 6 melts of about 98 atoms (starting temperature 4000 to 4400 K) at 110 to 120 K/ps, with its pressure corrected to DFT's, to 45% of their starting temperature, and then to 300 K in a few ps. VASP, in r²SCAN+rVV10 without spin, then relaxed each glass's atoms and volume at 0 K. Springs kept the hot anions from pairing. So fast a quench leaves more disorder than a real glass has, and the composition may really crystallise or unmix.", "caution": "Some of these results are doubtful; see the notes after them.", "cell": "Number 4 of 6. One cell's values scatter about the glass's.", "atoms_in_the_cell": {"B": 12, "Mg": 5, "O": 61, "Si": 19}, "structure": {"method": "A learned potential's quench, last relaxed in r²SCAN+rVV10 by our DFT code.", "cubic_cell_side_angstrom": 10.876, "positions_angstrom": {"B": [[7.53, 5.87, 6.95], [4.86, 1.76, 5.21], [3.86, 0.36, 1.71], [8.03, 2.89, 0.29], [0.91, 2.36, 6.21], [2.58, 9.74, 7.07], [7.67, 2.83, 2.67], [0.79, 7.54, 0.55], [6.53, 9.3, 4.52], [9.48, 6.81, 5.44], [8.3, 7.32, 8.9], [4.81, 8.01, 3.12]], "Mg": [[10.77, 8.26, 3.34], [0.91, 0.56, 8.87], [3.34, 2.96, 9.11], [10.68, 10.28, 6.42], [5.45, 2.22, 0.12]], "O": [[8.9, 7.16, 10.14], [4.39, 8.13, 1.81], [4.18, 7.22, 4.01], [7.13, 2.92, 1.36], [4.64, 3.39, 7.85], [1.28, 0.22, 10.7], [0.83, 6.43, 10.68], [2.84, 10.49, 1.87], [5.24, 10.1, 8.15], [9.71, 6.93, 4.15], [2.15, 5.44, 3.7], [7.33, 10.68, 1.74], [2.66, 5.04, 9.5], [2.79, 5.26, 1.23], [8.2, 8.58, 8.35], [0.34, 4.38, 2.01], [9.42, 0.81, 3.05], [7.16, 1.84, 3.45], [3.95, 9.36, 10.32], [6.12, 9.08, 5.81], [6.45, 5.07, 6.7], [8.88, 5.6, 1.4], [8.32, 6.25, 5.92], [7.55, 10.21, 4.34], [1.37, 2.5, 8.93], [5.94, 8.75, 3.43], [2.52, 3.07, 2.71], [4.87, 1.07, 1.59], [0.03, 4.78, 8.92], [8.19, 8.19, 1.61], [7.4, 2.39, 10.04], [10.57, 7.6, 1.38], [0.15, 3.38, 6.75], [4.49, 6.68, 10.58], [9.31, 3.26, 0.45], [3.6, 9.65, 6.2], [7.8, 6.23, 8.27], [7.21, 2.73, 7.39], [1.85, 2.83, 5.32], [5.39, 0.72, 5.94], [6.28, 8.76, 0.05], [1.68, 8.54, 0.49], [2.66, 10.43, 8.27], [2.23, 6.84, 5.77], [9.59, 2.42, 8.69], [1.75, 8.06, 3.44], [3.83, 1.45, 4.32], [10.53, 9.9, 4.55], [7.89, 0.4, 8.37], [0.77, 1.07, 6.6], [1.21, 1.06, 3.6], [0.28, 10.05, 2.09], [8.62, 9.98, 10.53], [5.37, 3.0, 5.4], [4.52, 3.87, 10.69], [10.42, 7.31, 6.41], [1.41, 6.97, 8.22], [1.38, 9.1, 6.79], [8.77, 3.56, 2.97], [10.26, 10.24, 8.36], [4.22, 1.16, 9.75]], "Si": [[1.48, 10.08, 0.98], [2.38, 2.1, 4.0], [10.83, 0.09, 3.4], [4.07, 10.54, 9.2], [4.76, 8.2, 0.25], [0.07, 3.27, 8.36], [8.78, 10.0, 8.91], [1.11, 7.46, 6.72], [5.86, 3.57, 6.89], [8.03, 2.0, 8.53], [9.65, 4.24, 1.76], [1.94, 4.55, 2.39], [7.86, 0.39, 3.16], [7.57, 9.42, 0.77], [2.56, 6.94, 4.17], [1.23, 5.79, 9.27], [5.13, 10.13, 6.54], [9.1, 7.08, 0.86], [3.72, 5.24, 10.77]]}}, "density": {"method": "The volume that VASP's r²SCAN+rVV10 gave after the learned potential's quench.", "known_error": "It was 4% from the measured density (root mean square) in 45 oxide glasses and dense films.", "g_per_cm3": 2.27}, "thermal_conductivity": {"method": "Calculated by the harmonic theory of Allen and Feldman, in r²SCAN+rVV10 without spin, by our plane-wave PAW DFT code. That relaxed the cell's atoms again at its volume, to 0.003 eV/Å, and found its force constants by perturbation theory, at 500 eV and Γ. They were interpolated to 4×4×4 wavevectors, with the long-ranged forces of the Born charges. A mode's diffusivity sums its couplings to the others by the heat flux, and we gave that sum's delta function a Gaussian's standard deviation of 1.6 meV, which is four spacings of the lower half of the modes. The modes have Bose–Einstein statistics, and the structure is frozen at every temperature. Anharmonicity, the long free paths of sound waves, any electrons' heat and a film's interfaces are left out.", "known_error": "It usually reads low, and it failed its check on films. For about 55 bulk oxide glasses at room temperature, it gave a median 0.8 of the measured value, and 0.65 to 1.1 for eight in ten. About a quarter of those were measured as diffusivities, which we multiplied by our own heat capacities. For 19 oxide and nitride films the median was 0.8 too, but that range was 0.5 to 1.6, and it predicted the changes between one laboratory's films no better than assuming none. In–Zn and In–Ga–Zn oxides read 0.45 to 0.75, and no oxide of Hf or Zr could be checked. Other temperatures are nearly unchecked, and the cold values can be much lower still, as Si₃N₄'s was at 100 K.", "at_300_k_w_per_m_k": 0.864, "along_x_y_and_z_at_300_k_w_per_m_k": [0.831, 0.941, 0.819], "by_temperature_w_per_m_k": {"100 K": 0.443, "150 K": 0.608, "200 K": 0.722, "250 K": 0.803, "300 K": 0.864, "400 K": 0.947, "500 K": 1.0, "600 K": 1.04}}, "dielectric_response": {"method": "Perturbation theory in r²SCAN+rVV10 by our DFT code, on a shifted 2×2×2 mesh, with the ions' part from the harmonic modes at Γ. One soft mode can dominate that part in a cell.", "known_error": "These weren't themselves checked against measurements. In 356 oxide cells both constants were a median 2% above those of a method in VASP, whose static constant erred by about 25% against measured oxides. That one was 1.6 to 1.8 times too high for five of nine films with much La or Zr, and only 0.4 to 0.6 of the four highest measured constants, those of Nb₂O₅, SrTa₂O₆, LaLuO₃ and a bismuth borate.", "electronic_dielectric_constant": 2.26, "static_dielectric_constant": 4.44, "mean_born_charges_e": {"B": 2.17, "Mg": 2.0, "O": -1.6, "Si": 3.23}}, "notes_on_the_results": {"caution": ["In this cell, as last relaxed in r²SCAN+rVV10 by our DFT code, boron has only two neighbours within 2 Å at 1 of 12 sites. The learned potential's fast quench often leaves such atoms, which a real glass needn't have. In r²SCAN+rVV10, cells with them typically have a harmonic mode at 1,800 to 2,100 cm⁻¹, which cells without them lack."]}, "run_times": ["r²SCAN+rVV10 relaxation, perturbation theory with a field and Allen–Feldman sums in our DFT code (97 atoms): 356 s on 16 vCPUs (AMD EPYC)."]}